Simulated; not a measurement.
{"formula": "ZnS", "space_group": "P3m1", "property": "lattice thermal conductivity", "of": {"temperature_K": 300}, "method": {"name": "the phonons' Boltzmann equation with three-phonon, four-phonon and isotope scattering, and wave-like tunnelling between branches, on forces from r²SCAN", "program": "The DFT code, phono3py 4.13 and FourPhonon 1.3, with our own scripts for the force constants", "known_error": "Our test against measurement left out runs that failed such a check."}, "notes": ["Wavevectors q are in the reciprocal axes of the conventional cell.", "The remaining notes are on the crystal's structure and ground state.", "The gap in r²SCAN is typically 20 to 30% too narrow, by our tests."], "caution": "Some of these results are doubtful; see the notes after them.", "values": {"conductivity_W_per_m_K": null}, "structure": {"cell": {"a": 3.81, "c": 56.044}, "sites": [["Zn", "1a", 0, 0, 0], ["Zn", "1a", 0, 0, 0.1112], ["Zn", "1a", 0, 0, 0.2778], ["Zn", "1a", 0, 0, 0.4443], ["Zn", "1a", 0, 0, 0.5556], ["Zn", "1a", 0, 0, 0.7778], ["Zn", "1b", "1/3", "2/3", 0.0556], ["Zn", "1b", "1/3", "2/3", 0.2222], ["Zn", "1b", "1/3", "2/3", 0.3888], ["Zn", "1b", "1/3", "2/3", 0.6111], ["Zn", "1b", "1/3", "2/3", 0.7223], ["Zn", "1b", "1/3", "2/3", 0.8889], ["Zn", "1c", "2/3", "1/3", 0.1667], ["Zn", "1c", "2/3", "1/3", 0.3333], ["Zn", "1c", "2/3", "1/3", 0.4999], ["Zn", "1c", "2/3", "1/3", 0.6667], ["Zn", "1c", "2/3", "1/3", 0.8333], ["Zn", "1c", "2/3", "1/3", 0.9445], ["S", "1a", 0, 0, 0.0416], ["S", "1a", 0, 0, 0.1528], ["S", "1a", 0, 0, 0.3194], ["S", "1a", 0, 0, 0.486], ["S", "1a", 0, 0, 0.5972], ["S", "1a", 0, 0, 0.8194], ["S", "1b", "1/3", "2/3", 0.0973], ["S", "1b", "1/3", "2/3", 0.2639], ["S", "1b", "1/3", "2/3", 0.4305], ["S", "1b", "1/3", "2/3", 0.6527], ["S", "1b", "1/3", "2/3", 0.7639], ["S", "1b", "1/3", "2/3", 0.9306], ["S", "1c", "2/3", "1/3", 0.2084], ["S", "1c", "2/3", "1/3", 0.3749], ["S", "1c", "2/3", "1/3", 0.5416], ["S", "1c", "2/3", "1/3", 0.7084], ["S", "1c", "2/3", "1/3", 0.8749], ["S", "1c", "2/3", "1/3", 0.9861]], "relaxed_in": "r²SCAN", "starting_structure": "a calculated one from the Materials Project"}, "ground_state": {"method": "r²SCAN", "program": "dft", "energy_above_hull_meV_per_atom": 0, "magnetic_order": "none"}, "notes_on_the_results": {"notes": ["The conductivity isn't settled, since the mesh of phonons is too coarse for it.", "The solution itself came to 24.6 W/(m K), as a mean over directions. That and the figures below may be far off, and count as no values. The force constants were fitted to the forces in 48 randomly displaced supercells, with Born charges found by perturbation theory with r²SCAN.", "By direction, the solution came to 22.5 W/(m K) in the plane of a and b, and 28.7 along c. These values by direction aren't settled, since the mesh of phonons is too coarse for them.", "The heat capacity is 1.91 MJ/(m³ K). In displacements as large as classical thermal motion's, the cubic forces are 21% of the harmonic ones. The strongest bonds set that figure, which says little of a loosely held atom. Over all the modes, most of which carry little heat, the phonons' widths are on average 1.8% of their frequencies. Four-phonon collisions make 18% of the scattering of those that carry the heat.", "Half of the heat is carried by phonons below 55 cm⁻¹, and nine tenths below 120, in a spectrum that reaches 342 and whose widest gap runs from 207 to 272. Half is carried by free paths of over 240 nm, in modes that hold 1.3% of the heat capacity. Half is carried by phonons that are faster than 2.4 km/s, and half by those that live longer than 110 ps. These medians follow whichever modes still carry the heat, so more scattering can raise them.", "By frequency, in steps of 20 cm⁻¹ from zero, the shares of the heat are 8, 25, 22, 20, 12, 2, 5 and 4%, with 2% above 160. By branch, counted from the lowest at each wavevector, the first 6 carry 8, 8, 7, 8, 5 and 4%, and the other 102 together 60%.", "These are the 8 modes with the largest shares of the heat on this mesh of 147 wavevectors, each with its number of equivalent wavevectors, its frequency, speed and lifetime, and their joint share: branch 8 at q = (0, 0, 1/3), ×2, 24 cm⁻¹, 5.9 km/s, 350 ps, 4.4%; branch 2 at q = (1/7, 0, 0), ×6, 39 cm⁻¹, 2.2 km/s, 160 ps, 2.9%; branch 4 at q = (0, 1/7, 1/3), ×6, 40 cm⁻¹, 2.3 km/s, 150 ps, 2.7%; branch 2 at q = (1/7, 0, 1/3), ×6, 39 cm⁻¹, 2.2 km/s, 160 ps, 2.7%; branch 4 at q = (0, 0, 1/3), ×2, 11 cm⁻¹, 2.7 km/s, 990 ps, 2.6%; branch 3 at q = (0, 0, 1/3), ×2, 11 cm⁻¹, 2.7 km/s, 990 ps, 2.6%; branch 1 at q = (1/7, 0, 0), ×6, 37 cm⁻¹, 2.3 km/s, 120 ps, 2.4%; branch 1 at q = (1/7, 0, 1/3), ×6, 37 cm⁻¹, 2.3 km/s, 130 ps, 2.3%. The modes nearest Γ also stand for the longer waves that the mesh misses, so their shares, and those of the lowest frequencies, depend on the mesh. The four-phonon rates are sampled at random, so the lifetime and share of a mode that is scattered mostly that way can be far off.", "It would be 24% higher without four-phonon scattering, 11% higher with one isotope of each element, and the same by relaxation times. Tunnelling between modes gives 3% of it, or 0.67 W/(m K), which is left out of the shares of the heat above. Our own correction for the longest sound waves, which phono3py's mesh samples poorly, has taken 13% off the conductivity. In grains of 100 nm, whose walls scatter every phonon, it is 8.92 W/(m K), or 36% as much. That includes 0.58 W/(m K) of tunnelling, which was calculated again with the walls' scattering added to the modes' widths. Of the heat in those grains, tunnelling aside, half is carried below 78 cm⁻¹ and nine tenths below 142, and the lowest three branches carry 13%.", "By the fitted force constants, the lowest optical mode at Γ is 16 cm⁻¹, moving the atoms mostly perpendicular to c, with 67% of its kinetic energy on Zn and 33% on S; and the lowest mode of the waves that double the cell, at A, is 8 cm⁻¹, moving the atoms mostly perpendicular to c, with 67% of its kinetic energy on Zn and 33% on S. Under 40 cm⁻¹ the fit can be off by tens of cm⁻¹, and can hide a weak instability. A mode can be low because its atoms are heavy, so these shares needn't show which atom is held most loosely.", "In its harmonic spectrum, by frozen waves, a mode at Γ or on the zone's boundary is too soft, beside the calculation's noise, to be sure of its frequency or that it's real."]}, "run_times": {"this_property": ["Drawing of randomly displaced supercells: 4 s on 4 vCPUs (AMD EPYC).", "r²SCAN single point, 52 runs: from 37 s (108 atoms, 9 k-points) to 4.0 min (180 atoms, 12 k-points) on 16 vCPUs (Intel Xeon), summing to 83 min.", "r²SCAN DFPT permittivity and Born charges with their ground state (36 atoms, 49 k-points, further k-points of its own for the field's response): 2.8 min on 16 vCPUs (Intel Xeon).", "phono3py and FourPhonon, phonon Boltzmann transport with three-phonon scattering and randomly sampled four-phonon processes, after a fit of force constants to given forces (36 atoms, 147 three-phonon q-points): 17 min on 16 vCPUs (AMD EPYC).", "Together these used 27 vCPU-hours."]}}